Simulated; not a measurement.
{"formula": "PtInGa", "space_group": "P-62m", "property": "Bader charges", "method": {"name": "r²SCAN, with Bader's analysis of the density", "program": "our DFT code", "known_error": "In our tests on over 100 crystals, our DFT code's and VASP's mean charges of an element differed by 0.01 e in the median, and by about 0.3 e at most, in perchlorates, where our DFT code's match a calculation with all the electrons."}, "notes": ["Sites are numbered by element in the order of the structure's list, and are given only where an element's atoms differ by 0.05 e or more.", "A Bader charge is not an oxidation state: in a salt it's usually smaller, and in an alloy it also counts how the atoms share the space.", "Our own script averages the atoms' charges, and gives any maximum of the density on a bond between two like atoms of a non-metal or metalloid to those atoms.", "Electrons between the atoms, as in an electride, count as an atom's unless the density has a maximum there.", "The values leave out spin–orbit coupling."], "structure": {"cell": {"a": 7.028, "c": 3.789}, "sites": [["Pt", "1a", 0, 0, 0], ["Pt", "2d", "1/3", "2/3", 0.5], ["In", "3f", 0.3948, 0, 0], ["Ga", "3g", 0.7385, 0, 0.5]], "relaxed_in": "r²SCAN", "starting_structure": "a calculated one from the Alexandria database"}, "values": {"mean_charges_e": {"Pt": -1.32, "In": 0.8, "Ga": 0.52}, "charges_of_unlike_sites_e": {"Pt1": -1.4, "Pt2": -1.28}, "mean_basin_volumes_Å3": {"Pt": 23.0, "In": 17.0, "Ga": 14.1}}, "ground_state": {"method": "r²SCAN", "program": "our DFT code", "energy_above_hull_meV_per_atom": 121, "magnetic_order": "none"}, "run_times": {"this_property": ["Our DFT code, r²SCAN single point with Bader charges (9 atoms, 637 k-points): 46 s on 4 vCPUs (Intel Xeon)."]}}